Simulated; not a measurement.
{"material": "amorphous SiO₂/largely crystalline HfO₂ with an oxide layer of 75% Nb and 25% Al", "family": "dipole layers between amorphous silica and largely crystalline hafnia", "design": {"dopant": "Nb", "codopant": "Al", "share": 25}, "added_cations_1e14_per_cm2": {"Al": 1.81, "Nb": 5.44}, "method": "Learned potentials made this structure. NEP89 quenched the two films, and PET-MAD relaxed them, and then, with every mass set to 25 u, melted the middle of the stack at 5000 K, held it at 3200 K for 4.5 ps, cooled it to 1400 K in 9 ps and then to 100 K, and relaxed it. r²SCAN at 500 eV (PAW, Γ point, dipole correction) then relaxed it for up to 12 steps, towards 0.12 eV/Å. Atoms tagged 0 stayed where the potentials put them, and those tagged 2 moved as one body. The undoped stacks' and crystalline oxides' values were calculated beforehand in the DFT code, with the same PAW files. A threshold shift is the vacuum step of a blank, which is the same stack with a layer of HfO₂, less this stack's.", "check_against_measurements": "This method missed its check: for six elements, differences between mean shifts were 0.32 V off, where 0.25 was allowed and predicting no change gives 0.44. That supports a large change's direction, and not its size. The other quantities are unchecked. Measured with Al alone, in other stacks: +40 mV for each 10¹⁴/cm² (Suarez-Segovia et al., IEEE Electron Device Letters), and +0.12 V for 0.56 nm of its oxide (Zheng et al., IEEE Transactions on Electron Devices, 2022). No measured shift was compared for Nb.", "limits": "There is no silicon channel, gate metal or fixed charge, and the layer was put at the interface by hand. The potentials have no explicit long-range electrostatics. PET-MAD's energies favour large dipoles more than r²SCAN's do, so it probably exaggerates differences between layers. The slab's free faces can set its gap. The melt's height is fixed by an assumed volume for each oxide, which the added thickness mostly repeats.", "note": "This is one small glass. Its step scatters from glass to glass by 0.6 to 1.2 V, depending on the layer, so only the mean of many is a prediction. A state's shares are as the DFT code divides it among the atoms, and another division would give other shares.", "zero_of_the_shifts": "The blank only adds HfO₂ to HfO₂, which should shift nothing, yet its vacuum step lies 0.26 ± 0.05 V from that of the stack with no layer, for an unknown cause. So the zero of these shifts is unsure by about that much, and those from the blank were mostly more negative than the measured ones. This layer's mean shift is negative from the blank and positive from the stack with no layer, so the calculation doesn't show which way it moves a threshold.", "threshold_shift_of_all_cells_V": {"mean": -0.023, "standard_error": 0.067, "cells": 127, "mean_from_the_stack_with_no_layer": 0.238}, "r2SCAN": {"vacuum_step_hafnia_less_silica_eV": -1.569, "slab_gap_eV": 3.074, "highest_filled_state_shares": {"O": 0.95, "Si": 0.01, "Hf": 0.0, "Nb": 0.01, "Al": 0.02}, "lowest_empty_state_shares": {"O": 0.33, "Si": 0.0, "Hf": 0.07, "Nb": 0.6, "Al": 0.0}, "threshold_shift_V": -0.001, "largest_force_left_eV_per_angstrom": 0.043, "dopants": {"Al": {"effective_coordination_number": 3.91, "oxygen_bond_angstrom": 1.759, "share_of_its_oxygens_on_Si": 0.5, "share_of_its_oxygens_on_Hf": 0.25}, "Nb": {"effective_coordination_number": 4.81, "oxygen_bond_angstrom": 1.934, "share_of_its_oxygens_on_Si": 0.36, "share_of_its_oxygens_on_Hf": 0.57}}, "Si_O_Si_bridges": 40, "oxygens_on_one_Si": 16, "O_O_bonds": 0}, "structure_from_the_learned_potentials": {"cell_angstrom": [10.5, 10.5, 29.0], "elements": "O Si Si O O Si Si O O Si O O O O O O Si Si O O O O O Si O O O O O Si O O Si Si Si O O O O O Si O Si O O Si O Si O O O O O O Si Si Si O Si O Si O O O O O Si Si Si O O O O O O O Hf O O Hf Hf O Hf O Hf O O Hf O O O Hf O O Hf O Hf O O Hf O O O O Hf O O O Hf Hf O O O Hf O Hf O Hf O O O Hf O Hf O Hf O O O Hf O O Hf O O Hf O Hf O O O Hf O O O Nb O O Nb O Nb O O Al O O O Nb O O O O O O O Nb Al O O Nb", "tags": "01110110100100100000110011110000010110001101001101000110001101001101100012212112121121211212222111121122221221122221211121122112121112212211212211111111111111111111111111", "positions_angstrom": [[3.617, 1.126, 7.232], [10.165, 10.052, 13.187], [9.168, 2.012, 14.275], [7.875, 0.832, 9.933], [2.63, 7.328, 5.405], [1.07, 6.324, 13.313], [1.294, 1.832, 10.674], [6.095, 4.151, 5.642], [5.833, 9.754, 12.873], [1.507, 3.139, 6.028], [9.418, 0.23, 5.859], [9.435, 7.946, 10.374], [2.141, 4.634, 5.789], [0.182, 6.115, 5.851], [6.08, 2.817, 9.992], [10.441, 2.784, 5.696], [6.279, 2.517, 5.833], [1.749, 6.162, 6.181], [7.219, 9.412, 6.711], [8.988, 1.961, 7.782], [0.286, 9.535, 11.771], [9.384, 0.991, 13.022], [2.459, 2.173, 5.131], [8.832, 9.543, 6.812], [4.228, 4.072, 16.261], [1.666, 8.242, 9.752], [6.989, 6.601, 9.986], [0.263, 7.105, 14.487], [9.32, 8.074, 6.416], [2.61, 7.685, 8.501], [4.846, 8.746, 6.172], [6.202, 2.205, 7.432], [6.778, 5.261, 6.633], [5.65, 0.799, 13.25], [9.443, 6.507, 6.787], [0.063, 1.147, 9.86], [8.458, 2.998, 11.042], [1.699, 2.822, 7.623], [9.465, 6.393, 8.419], [7.808, 2.2, 5.381], [9.193, 7.598, 14.609], [4.857, 7.674, 11.241], [3.26, 8.761, 5.949], [9.163, 5.5, 10.9], [5.09, 1.649, 5.116], [9.194, 1.832, 6.157], [2.634, 1.776, 9.746], [0.473, 8.199, 10.876], [9.324, 9.931, 8.31], [0.085, 2.649, 14.774], [3.969, 6.852, 8.815], [2.619, 8.9, 7.426], [6.53, 4.688, 8.133], [8.466, 3.41, 13.629], [7.201, 2.001, 10.828], [3.077, 2.262, 8.259], [6.088, 8.315, 7.078], [6.265, 6.781, 6.588], [8.631, 6.649, 9.831], [1.636, 1.313, 12.157], [3.602, 1.123, 5.601], [0.913, 6.996, 11.871], [8.343, 5.433, 6.288], [1.749, 6.509, 7.789], [6.646, 1.628, 12.262], [4.875, 7.483, 14.352], [5.746, 3.326, 8.51], [9.212, 0.885, 9.009], [5.409, 7.306, 9.79], [5.972, 8.356, 8.711], [3.092, 10.142, 5.098], [4.138, 3.494, 8.359], [3.586, 6.673, 16.467], [0.305, 7.848, 21.878], [0.354, 9.6, 23.833], [1.296, 9.633, 20.142], [1.72, 9.598, 22.358], [2.825, 1.506, 15.475], [2.663, 6.159, 13.585], [6.969, 2.591, 22.376], [0.383, 7.791, 19.734], [5.558, 0.846, 21.888], [8.133, 4.21, 19.94], [7.531, 4.769, 18.132], [9.56, 4.342, 23.468], [0.702, 3.368, 10.964], [8.413, 9.596, 23.898], [0.78, 4.253, 19.394], [9.615, 5.606, 19.622], [8.08, 4.341, 22.09], [6.115, 5.952, 16.12], [6.969, 6.092, 22.376], [3.156, 9.596, 23.892], [8.414, 6.095, 23.898], [1.72, 2.597, 22.355], [6.745, 9.537, 20.137], [5.868, 7.599, 19.756], [9.015, 7.829, 16.249], [6.906, 2.603, 20.229], [6.972, 9.593, 22.372], [6.783, 3.323, 16.162], [9.646, 2.908, 19.556], [5.599, 2.591, 23.849], [5.553, 4.341, 21.89], [1.719, 6.098, 22.358], [2.835, 7.848, 22.074], [6.86, 9.174, 15.772], [8.083, 7.843, 22.085], [9.559, 7.844, 23.468], [2.855, 2.545, 17.174], [7.015, 6.066, 20.34], [5.554, 7.837, 21.889], [8.413, 2.591, 23.902], [9.561, 0.845, 23.467], [5.6, 6.09, 23.849], [2.978, 9.59, 18.44], [0.303, 4.347, 21.877], [5.974, 0.869, 19.563], [2.089, 4.553, 15.422], [0.272, 4.891, 13.306], [0.356, 2.597, 23.834], [7.227, 4.842, 14.71], [4.872, 2.578, 18.181], [4.302, 4.345, 23.47], [5.598, 9.594, 23.839], [3.002, 6.304, 18.355], [1.614, 6.137, 20.122], [2.837, 0.846, 22.072], [9.163, 7.956, 18.74], [4.302, 7.844, 23.47], [2.634, 4.325, 18.438], [6.644, 7.966, 17.926], [0.387, 1.028, 19.565], [2.833, 4.35, 22.074], [0.355, 6.095, 23.835], [8.168, 9.403, 17.546], [0.308, 0.851, 21.876], [4.303, 0.844, 23.469], [6.855, 0.61, 17.691], [1.582, 2.589, 20.245], [8.086, 0.844, 22.082], [9.004, 6.166, 17.612], [3.156, 2.597, 23.885], [3.156, 6.098, 23.89], [9.07, 4.934, 15.909], [9.727, 4.063, 11.863], [0.792, 3.022, 17.382], [3.214, 9.408, 13.364], [2.575, 0.608, 13.734], [5.342, 4.805, 13.901], [0.384, 4.149, 15.897], [5.001, 5.683, 18.64], [4.217, 0.137, 19.506], [6.882, 1.518, 16.104], [9.098, 8.973, 13.772], [4.235, 9.232, 16.878], [0.836, 10.324, 14.251], [5.504, 8.056, 16.14], [0.406, 5.546, 17.526], [9.522, 0.065, 18.496], [1.978, 0.866, 18.162], [8.515, 1.299, 15.544], [4.146, 1.363, 12.952], [5.874, 1.124, 14.798], [1.654, 7.964, 18.188], [3.945, 5.584, 14.886], [4.676, 8.49, 12.821], [3.931, 7.879, 19.36], [8.106, 6.526, 14.057], [5.626, 4.22, 17.542]]}, "structure_after_r2SCAN": {"cell_angstrom": [10.5, 10.5, 29.0], "elements": "O Si Si O O Si Si O O Si O O O O O O Si Si O O O O O Si O O O O O Si O O Si Si Si O O O O O Si O Si O O Si O Si O O O O O O Si Si Si O Si O Si O O O O O Si Si Si O O O O O O O Hf O O Hf Hf O Hf O Hf O O Hf O O O Hf O O Hf O Hf O O Hf O O O O Hf O O O Hf Hf O O O Hf O Hf O Hf O O O Hf O Hf O Hf O O O Hf O O Hf O O Hf O Hf O O O Hf O O O Nb O O Nb O Nb O O Al O O O Nb O O O O O O O Nb Al O O Nb", "tags": "01110110100100100000110011110000010110001101001101000110001101001101100012212112121121211212222111121122221221122221211121122112121112212211212211111111111111111111111111", "positions_angstrom": [[3.617, 1.126, 7.232], [10.341, 9.972, 13.082], [9.397, 1.898, 14.077], [7.881, 0.808, 9.911], [2.63, 7.328, 5.405], [1.303, 6.198, 13.105], [1.332, 1.797, 10.614], [6.095, 4.151, 5.642], [5.984, 9.717, 12.704], [1.507, 3.139, 6.028], [9.418, 0.23, 5.859], [9.463, 7.936, 10.385], [2.141, 4.634, 5.789], [0.182, 6.115, 5.851], [6.108, 2.823, 9.992], [10.441, 2.784, 5.696], [6.279, 2.517, 5.833], [1.749, 6.162, 6.181], [7.219, 9.412, 6.711], [8.988, 1.961, 7.782], [0.523, 9.426, 11.724], [9.57, 0.896, 12.814], [2.459, 2.173, 5.131], [8.832, 9.543, 6.812], [4.558, 3.956, 16.003], [1.696, 8.274, 9.704], [7.007, 6.584, 9.95], [0.54, 7.05, 14.255], [9.32, 8.074, 6.416], [2.61, 7.685, 8.501], [4.846, 8.746, 6.172], [6.202, 2.205, 7.432], [6.778, 5.261, 6.633], [5.768, 0.744, 13.129], [9.443, 6.507, 6.787], [0.085, 1.102, 9.845], [8.564, 2.994, 10.889], [1.699, 2.822, 7.623], [9.465, 6.393, 8.419], [7.808, 2.2, 5.381], [9.456, 7.485, 14.378], [4.879, 7.603, 11.19], [3.26, 8.761, 5.949], [9.184, 5.502, 10.887], [5.09, 1.649, 5.116], [9.194, 1.832, 6.157], [2.677, 1.708, 9.717], [0.532, 8.11, 10.809], [9.324, 9.931, 8.31], [0.312, 2.502, 14.603], [3.969, 6.852, 8.815], [2.619, 8.9, 7.426], [6.53, 4.688, 8.133], [8.728, 3.311, 13.436], [7.268, 2.018, 10.783], [3.077, 2.262, 8.259], [6.088, 8.315, 7.078], [6.265, 6.781, 6.588], [8.642, 6.648, 9.826], [1.704, 1.305, 12.093], [3.602, 1.123, 5.601], [1.009, 6.804, 11.653], [8.343, 5.433, 6.288], [1.749, 6.509, 7.789], [6.792, 1.663, 12.253], [5.164, 7.363, 14.13], [5.746, 3.326, 8.51], [9.222, 0.88, 8.999], [5.421, 7.265, 9.742], [5.972, 8.356, 8.711], [3.092, 10.142, 5.098], [4.138, 3.494, 8.359], [3.929, 6.535, 16.203], [0.705, 7.682, 21.561], [0.753, 9.433, 23.516], [1.671, 9.468, 19.84], [2.119, 9.431, 22.041], [3.05, 1.424, 15.25], [2.905, 6.076, 13.326], [7.368, 2.424, 22.06], [0.738, 7.635, 19.431], [5.957, 0.679, 21.571], [8.507, 4.036, 19.642], [7.862, 4.591, 17.853], [9.96, 4.175, 23.152], [0.791, 3.359, 10.819], [8.812, 9.429, 23.581], [1.147, 4.095, 19.1], [9.976, 5.44, 19.314], [8.479, 4.174, 21.773], [6.47, 5.828, 15.89], [7.368, 5.925, 22.059], [3.555, 9.429, 23.576], [8.814, 5.928, 23.581], [2.119, 2.43, 22.038], [7.125, 9.377, 19.808], [6.22, 7.423, 19.455], [9.291, 7.685, 16.011], [7.287, 2.438, 19.925], [7.371, 9.426, 22.055], [7.08, 3.192, 15.883], [10.027, 2.738, 19.291], [5.998, 2.424, 23.532], [5.952, 4.174, 21.573], [2.118, 5.931, 22.041], [3.234, 7.682, 21.757], [7.174, 9.069, 15.526], [8.483, 7.676, 21.768], [9.958, 7.677, 23.151], [3.173, 2.428, 16.94], [7.406, 5.914, 20.028], [5.954, 7.67, 21.573], [8.813, 2.424, 23.585], [9.96, 0.678, 23.15], [5.999, 5.923, 23.532], [3.312, 9.442, 18.165], [0.703, 4.18, 21.56], [6.295, 0.716, 19.305], [2.428, 4.407, 15.141], [0.515, 4.76, 13.209], [0.755, 2.43, 23.517], [7.484, 4.747, 14.482], [5.221, 2.423, 17.91], [4.701, 4.178, 23.154], [5.998, 9.427, 23.522], [3.351, 6.178, 18.086], [1.982, 5.984, 19.821], [3.236, 0.679, 21.755], [9.51, 7.81, 18.477], [4.701, 7.678, 23.154], [2.999, 4.198, 18.155], [6.995, 7.787, 17.642], [0.752, 0.881, 19.266], [3.232, 4.183, 21.757], [0.754, 5.928, 23.518], [8.492, 9.271, 17.315], [0.707, 0.684, 21.559], [4.703, 0.677, 23.152], [7.174, 0.454, 17.453], [1.98, 2.432, 19.924], [8.485, 0.677, 21.765], [9.32, 6.025, 17.344], [3.556, 2.43, 23.568], [3.556, 5.932, 23.573], [9.371, 4.812, 15.654], [9.834, 4.04, 11.747], [1.13, 2.913, 17.123], [3.357, 9.314, 13.283], [2.709, 0.524, 13.578], [5.605, 4.695, 13.641], [0.696, 4.052, 15.616], [5.348, 5.553, 18.392], [4.546, -0.019, 19.242], [7.097, 1.374, 15.89], [9.267, 8.879, 13.604], [4.568, 9.109, 16.611], [0.968, 10.26, 14.185], [5.839, 7.937, 15.886], [0.741, 5.427, 17.211], [9.879, -0.077, 18.21], [2.324, 0.71, 17.872], [8.703, 1.143, 15.288], [4.27, 1.269, 12.756], [5.946, 0.997, 14.701], [2.002, 7.807, 17.888], [4.203, 5.459, 14.613], [4.82, 8.454, 12.714], [4.282, 7.744, 19.084], [8.408, 6.39, 13.798], [5.954, 4.083, 17.286]]}, "run_times": ["melt and quench of 2 cells with the learned potential PET-MAD, 64 runs (170 atoms): 2,141 to 6,332 s each on 4 vCPUs (AMD EPYC, Intel Xeon).", "r²SCAN relaxation, 128 runs (170 atoms): 119 to 1,205 s each on 16 vCPUs (AMD EPYC, Intel Xeon).", "HSE06 single point, 4 runs (170 atoms): 407 to 812 s each on 16 vCPUs (AMD EPYC)."]}